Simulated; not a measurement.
{"formula": "Dy2O3", "space_group": "Ia-3", "property": "point defect", "of": {"defect": "Ga on Dy's site", "site": ["Dy", "8a", 0, 0, 0]}, "method": {"name": "DD-RSH-CAM supercell at one k-point, with the atoms relaxed from where r²SCAN left them after a search in PBEsol, and corrected for its size, with r²SCAN's changes of energy in a larger supercell of 160 atoms", "program": "VASP 6.6.1, with our DFT code for the band gap and the permittivities, and pydefect 0.10.1 for the correction", "known_error": "This sort of defect wasn't checked systematically, but donors' levels deeper than 0.1 eV were 0.4 eV from measured ones on average, and anion vacancies' 0.2 eV; those tests had no larger supercell and no relaxation in the hybrid. This method failed a later check on impurities of many sorts, though it would have passed without the cases in Ge. It missed 6 of 24 measured levels, and we allowed at most a fifth. With each missed one put at a band edge, it was off by 19% of the gap on average, and a guess of mid-gap by 28%. That leaves out 82 more, which it hadn't settled or hadn't been run for. Of the 17 in hosts other than Ge it missed 3, and was off by 14%, against that guess's 25%."}, "notes": ["An electron that might trap itself beside it wasn't sought. This Ga has no valence electron left to give once the defect's charge is 0, so at +2 the further holes are on the host's atoms. Only the nearest neighbours are listed, so longer bonds may be left out. An element's sites are numbered in the order in which the structure lists them.", "The remaining notes are on the crystal's structure and ground state.", "Dy is calculated as trivalent, with its 4f electrons held in the core, so their moment and levels are left out. Its PAW file is pslibrary's, regenerated with an added f projector that was set by agreement with VASP.", "The gap in r²SCAN is usually too narrow, but the 4f levels that are left out, above all Pr's and Tb's, can really lie inside a wide gap, and make the real one narrower still."], "caution": "Some of these results are doubtful; see the notes after them.", "values": {"host_band_gap_eV": 6.91, "stable_charges": [2, 0, -2], "transition_levels": [{"charges": "+2/0", "above_valence_band_eV": 2.06, "below_conduction_band_eV": 4.85}, {"charges": "0/-2", "above_valence_band_eV": 5.55, "below_conduction_band_eV": 1.36}]}, "structure": {"cell": {"a": 10.598}, "sites": [["Dy", "8a", 0, 0, 0], ["Dy", "24d", 0.2825, 0, 0.25], ["O", "48e", 0.0986, 0.141, 0.6295]], "relaxed_in": "r²SCAN", "starting_structure": "a calculated one from the Materials Project"}, "ground_state": {"method": "r²SCAN", "program": "our DFT code", "energy_above_hull_meV_per_atom": 0, "magnetic_order_without_4f_moments": "none"}, "notes_on_the_results": {"notes": ["Charges from +2 to −2 were calculated, in a supercell of 80 atoms whose images lie 10.6 Å apart. There, at one mean-value k-point, away from Γ, VASP relaxed 62 defect structures with PBEsol, and then, with r²SCAN, the best at each charge that the defect held. A relaxation stops, often at its first step in the second functional, once it is predicted to gain under 4 meV more in the first or 8 meV in the second, and that gain is counted. One that runs out of steps may have up to 50 meV left. The size correction (after Kumagai and Oba) uses a static permittivity of 12.8. Each of two sites of Dy had its own search through the charges. The numbers here are for the site Dy1, on which the defect costs least in r²SCAN, to within 0.1 eV, in mid-gap.", "VASP then relaxed the perfect cell and five of the defect's structures in DD-RSH-CAM, on the same lattice. The perfect cell's atoms moved by up to 0.02 Å, which gained 0.08 eV, and the defect's structures were given the same moves beforehand. The valence-band top is the perfect cell's highest level, moved by r²SCAN's step from its k-point to the true top. The gap of 6.91 eV is DD-RSH-CAM's by our DFT code on r²SCAN's structure, plus the 0.02 eV by which relaxing widened it at the cell's k-point. The 4f electrons of Dy are held in the core, so any band edge, level or trapping that they would bring is left out. DD-RSH-CAM's share of exact exchange falls from 100% at short range to 26% at long range, which is the inverse of the crystal's electronic permittivity, and is half way between at 0.4 Å.", "With r²SCAN, VASP also relaxed the states that are stable or nearly so in a larger supercell, of 160 atoms whose images lie 15.0 Å apart, and corrected them likewise. That changed their energies by −0.01 eV at +2, −0.03 eV at +1, 0.00 eV at 0, 0.00 eV at −1 and −0.05 eV at −2. DD-RSH-CAM wasn't run in that cell, and its energies at those charges are given the same changes.", "As the Fermi level rises through the gap, the defect's charge goes from +2 to 0, then −2. (+2/0) lies 2.06 eV above the valence-band top and 4.85 eV below the conduction-band bottom. It takes more than one electron at once (negative U), and there the charge +1 lies 0.31 eV higher. (0/−2) lies 5.55 eV above the valence-band top and 1.36 eV below the conduction-band bottom. It takes more than one electron at once (negative U), and there the charge −1 lies 0.61 eV higher.", "Counting from the valence-band top, the study from r²SCAN's energies, in HSE06's gap of 5.5 eV, has (+2/+1) unsettled at 0.08 eV; (+1/0) at 0.89 eV; (0/−2) at 4.61 eV. That puts (+1/0) 4.60 eV and (0/−2) 0.87 eV below HSE06's conduction-band bottom. That study's energy at a charge of +1 isn't plain r²SCAN's, whose self-interaction tends to spread a carrier. The trapped hole's energy is taken from its orbital, as calculated in the same structure without that carrier.", "At a charge of 0, it has 6 O at 2.10 to 2.13 Å, where Dy had 6 O at 2.28 Å. At a charge of −2, it has 6 O at 2.54 to 2.63 Å, where Dy had 6 O at 2.28 Å. At a charge of +2, it has 4 O at 1.84 to 1.89 Å, where Dy had 6 O at 2.28 Å (of which 2 O are now 2.65 to 3.09 Å away), and lies 0.6 Å off the site, and one O atom has moved 1.6 Å towards the defect's site, and two O have formed a bond of 1.44 Å.", "The defect's own relaxation in DD-RSH-CAM gained 0.61 eV at +2, 0.06 eV at +1, 0.01 eV at 0, 0.07 eV at −1 and 0.06 eV at −2. With self-interaction taken out, the study in r²SCAN traps a hole 0.89 eV from the valence-band top, at a charge of +1. Methods can differ by half an eV or more on such a carrier, even on one structure.", "The following capture's numbers are only for information, and aren't settled, since one of its two states isn't counted as stable. At a charge of +2 the defect can capture an electron from the conduction-band bottom, which frees 4.54 eV. The atoms then move, by 8.7 amu^½ Å in mass-weighted distance, and give 3.46 eV to phonons, so the emission peaks at 1.08 eV. Of that relaxation, 0.31 eV is the correction for the cell's size, mostly for the ions' polarisation beyond it. The motion and its forces are only those within the cell. By the forces that set off that motion, the phonons' mean energy is 23 meV, and so the Huang–Rhys factor is 152. That makes the band 0.66 eV wide at half its height in the cold, and 1.03 eV at 300 K. The two states' parabolas cross 0.09 eV up, which is the classical barrier to capture without light. Any error in DD-RSH-CAM's gap passes into these energies. This capture is at the level (+2/+1), 2.37 eV above the valence-band top and 4.54 eV below the conduction-band bottom. That isn't among the levels above, since the state at a charge of +1 misses being stable by 0.31 eV where it comes nearest. In that state, with one unpaired electron and 86% of the atoms' spin on two O, it has 6 O at 1.99 to 2.17 Å, where Dy had 6 O at 2.28 Å.", "The levels on the other site are only for information, and are from r²SCAN's energies in the first supercell, counted from HSE06's valence-band top. On Dy2 it costs 0.01 eV more in mid-gap, and has (+2/+1) unsettled at 0.42 eV; (+1/0) at 1.12 eV; (0/−2) at 4.72 eV.", "In the study in r²SCAN, the last hole at a charge of +2 is bound hardly more deeply, if at all, than one that traps itself in the perfect crystal, which gains 0.48 eV with its self-interaction avoided. So it may belong or pass to the host, and that charge may not be stable. In our tests on nine oxides of Zn, Cd or main-group metals, DD-RSH-CAM's gap was always wider than the measured one, by 0.7 eV on average. So this gap may be too wide, and levels may lie nearer one edge or both than is given.", "The functionals r²SCAN and DD-RSH-CAM agree that this defect can turn positive (a donor level) or negative (an acceptor level), but not on its charges: in r²SCAN it is stable at a charge of +2, +1, 0 and −2; in DD-RSH-CAM at +2, 0 and −2. A level counts here however deep it is, and needn't dope the crystal. The defect has no settled list of charges in HSE06. The one level that can be compared is (0/−2): r²SCAN and DD-RSH-CAM put it 84% and 80% of the way up their gaps, and differ by 4% of the gap. Levels that aren't settled in r²SCAN or HSE06 are left out of this comparison, and the functionals may differ more on those. These results aren't independent: each hybrid starts from r²SCAN's structures and spins and tries no other charge, and r²SCAN takes HSE06's band edges.", "The remaining notes are on the crystal's structure and ground state.", "Only estimates put some other structures of this formula higher, so one may still be lower. They rest partly on a stored DFT result in VASP's r²SCAN+rVV10, shifted by a fit to the scale of our DFT code's r²SCAN, and partly on a structure that a learned potential relaxed, and DFT didn't."]}, "run_times": {"this_property": ["Our DFT code, r²SCAN DFPT permittivity and Born charges with their ground state (40 atoms, 3×3×3 k-mesh): 87 s on 16 vCPUs (AMD EPYC).", "Our DFT code, RPA@r²SCAN dielectric matrix at one q-point with its ground state (40 atoms, 1 k-point, 2,483 empty bands, 100 eV screening cutoff): 50 s on 16 vCPUs (AMD EPYC).", "Our DFT code, DD-RSH-CAM single point (40 atoms, 2×2×2 k-mesh): 90 s on 16 vCPUs (AMD EPYC).", "Our DFT code, DD-RSH-CAM's screened stand-in single point with band energies (40 atoms, 2×2×2 k-mesh, bands at 2 k-points): 3.1 min on 16 vCPUs (AMD EPYC).", "Our DFT code, r²SCAN single point (40 atoms, 3×3×3 k-mesh): 10 s on 4 vCPUs (AMD EPYC).", "Our DFT code, HSE06 single point with band energies (40 atoms, 2×2×2 k-mesh, bands at 2 k-points): 2.6 min on 16 vCPUs (AMD EPYC).", "Our DFT code, r²SCAN single point with band energies (40 atoms, 32 k-points, bands at 4 k-points): 18 s on 4 vCPUs (AMD EPYC).", "Our DFT code, r²SCAN DFPT Γ-point phonons, permittivity and Born charges with their ground state (40 atoms, 3×3×3 k-mesh): 9.3 min on 16 vCPUs (AMD EPYC).", "pydefect, finite-size charge corrections, 84 runs: 2 to 5 s each on 4 vCPUs, summing to 3.7 min.", "Its runs, timed or not, include those on the perfect crystal, and the semilocal search for the defect's structures."]}}